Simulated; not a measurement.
{"formula": "Ho4RuBr5", "space_group": "P4_2/nnm", "property": "relaxed structure and formation energy", "method": {"name": "r²SCAN+rVV10", "program": "our DFT code"}, "notes": ["A learned potential took the relaxation's first steps, and DFT finished it. No distortion of lower symmetry was looked for, except any that an order of spins or orbitals brings, so the crystal may be unstable against one.", "The hull is built from a list of measured and predicted phases of these elements, in the same method. Most of those were relaxed by a learned potential and then loosely by DFT, which in a few left the potential's cell as it was.", "A label such as Ho1 counts that element's sites, in the structure's order.", "Our list of phases has no other structure of this formula, so none was compared.", "Ho is calculated as trivalent, with its 4f electrons held in the core, so their moment and levels are left out. Its PAW file is pslibrary's, regenerated with an added f projector that was set by agreement with VASP.", "Holding 4f in the core leaves false steps in formation energy from one lanthanide to the next. The energy above the hull mostly cancels these steps. A frozen 4f shell overstates the lanthanides' contraction. In our r²SCAN tests against measured cells, insulators' volumes were typically 2% too large with Pr or Nd and 1 to 2% too small with Dy to Tm, against 0.5% too large with Y, La or Lu."], "caution": "Some of these results are doubtful; see the notes after them.", "structure": {"origin_choice": 2, "cell": {"a": 11.569, "c": 16.836}, "sites": [["Ho", "8m", 0.1176, 0.8824, 0.3435], ["Ho", "8m", 0.1366, 0.8634, 0.0216], ["Ho", "16n", 0.0805, 0.1331, 0.8267], ["Ru", "8m", 0.1471, 0.8529, 0.1797], ["Br", "8k", 0.1198, 0.1198, 0], ["Br", "8m", 0.1126, 0.8874, 0.838], ["Br", "8m", 0.122, 0.878, 0.5215], ["Br", "16n", 0.124, 0.1509, 0.3396]], "relaxed_in": "r²SCAN+rVV10", "before_relaxation": {"source": "a calculated one from the Materials Project", "space_group": "P4_2/nnm", "origin_choice": 2, "cell": {"a": 11.829, "c": 17.188}, "sites": [["Ho", "8m", 0.1188, 0.8812, 0.3428], ["Ho", "8m", 0.1369, 0.8631, 0.0233], ["Ho", "16n", 0.0778, 0.1338, 0.8265], ["Ru", "8m", 0.1479, 0.8521, 0.1803], ["Br", "8k", 0.1173, 0.1173, 0], ["Br", "8m", 0.1088, 0.8912, 0.8395], ["Br", "8m", 0.1248, 0.8752, 0.5205], ["Br", "16n", 0.1266, 0.1508, 0.3379]]}}, "values": {"formation_energy_eV_per_atom": -1.619, "energy_above_hull_meV_per_atom": 0, "band_gap_eV": 0.36, "gap_is_direct": false, "least_direct_gap_eV": 0.49, "density_g_per_cm3": 6.84, "volume_Å3_per_atom": 28.17, "magnetic_order_without_4f_moments": "none", "dimensions_of_bonding": 3, "is_polar": false, "nearest_neighbours_Å": {"Ho–Ru": 2.64, "Ho–Br": 2.87}, "neighbours": {"Ho1": "3 Ru (2 at 2.77 and 1 at 2.80 Å), 3 Br (1 at 3.00 and 2 at 3.11 Å) and 6 Ho (2 at 3.65, 2 at 3.67 and 2 at 3.69 Å)", "Ho2 and Ho3": "1 Ru at 2.64 to 2.67 Å, 5 Br at 2.87 to 3.12 Å and 5 Ho at 3.49 to 3.74 Å", "Ru": "6 Ho at 2.64 to 2.80 Å and 3 Ru (2 at 3.36 and 1 at 3.37 Å)", "Br1": "4 Ho (2 at 2.96 and 2 at 3.00 Å)", "Br2": "3 Ho (2 at 2.87 and 1 at 3.12 Å)", "Br3": "3 Ho (2 at 2.89 and 1 at 3.00 Å)", "Br4": "4 Ho at 2.92 to 3.12 Å"}, "lowest_mixture_of_other_formulas": [{"formula": "Ho3RuBr3", "space_group": "P2_1/m", "share_of_atoms": 0.56, "formation_energy_eV_per_atom": -1.444, "structure_is_by_analogy": true}, {"formula": "Ho6RuBr10", "space_group": "P-1", "share_of_atoms": 0.34, "formation_energy_eV_per_atom": -1.777, "structure_is_by_analogy": true}, {"formula": "Ho2Br3", "space_group": "C2/m", "share_of_atoms": 0.1, "formation_energy_eV_per_atom": -1.744, "structure_is_by_analogy": true}], "energy_above_that_mixture_meV_per_atom": -32}, "notes_on_the_results": {"notes": ["With a gap as narrow as this crystal's, r²SCAN+rVV10 can put the wrong valley lowest, as it does in Ge.", "Through its 3 Br, Ho1 shares corners with 8 Ho (Ho–Br–Ho 75 to 177°). Through its 5 Br, Ho2 shares edges with 4 Ho, and corners with 4 Ho (Ho–Br–Ho 74 to 76°). Through its 5 Br, Ho3 shares edges with 4 Ho, and corners with 6 Ho (Ho–Br–Ho 74 to 177°). That count leaves out Ru.", "The formation energy is relative to hcp Ho (taken without spin, though weak 5d moments would lower that metal by about 20 meV per atom in r²SCAN with 4f frozen), hcp Ru and solid Br₂.", "The relaxed crystal is itself among the listed phases, one from the Materials Project, and the Materials Project or the COD lists a sample in its space group.", "No lower state came from starting with parallel or opposed spins.", "The band gap is indirect, from A to Γ. The least direct gap lies at Γ.", "In r²SCAN+rVV10, a gap as narrow as this crystal's is often half the real one, or less."], "on_the_method": {"known_error": "On compounds with a large volume per atom in our tests, it missed measured formation enthalpies by 0.06 eV per atom and volumes by 1.7% on average. Its competing phases and elements may have used any of our builds. Put on one zero, their energies agreed within 0.13 meV per atom in nine of ten, but about one magnetic run in fifty ended in another state."}}, "run_times": {"relaxation_and_ground_state": ["The learned potential PET-OMat, first guess at the structure, which DFT may not use (80 atoms): 15 s on 4 vCPUs (AMD EPYC).", "Our DFT code, r²SCAN+rVV10 single point, 5 runs (80 atoms): from 23 s (8 k-points, light settings) to 1.9 min (36 k-points) on 16 vCPUs (Intel Xeon), summing to 5.7 min.", "Our DFT code, r²SCAN+rVV10 relaxation (80 atoms, 8 k-points, 7 steps): 55 s on 16 vCPUs (Intel Xeon).", "Our DFT code, r²SCAN+rVV10 single point with band energies, 2 runs (80 atoms, 18 k-points): 69 s (bands at 6 k-points) and 1.8 min (bands at 16 k-points) on 16 vCPUs (Intel Xeon).", "Together these used 2.6 vCPU-hours."]}}